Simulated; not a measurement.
{"series": "recombinative desorption, as the reaction changes (crystal: Ge; face: (001)-2×1; cover of the other sites: none; site: neighbouring atoms of two dimers in one row; a guest atom: with one B atom as the first atom's partner in its dimer)", "what_changes": "the reaction", "about": "These values are gathered from the members' own records, and the series may have further members that aren't given here. A pair of members is compared in the methods that have both. The methods disagree on it if two put it in opposite orders, each by more than any stated margin, and it's otherwise too close to tell if one is within that margin. Signs are counted likewise. A percentage is null where the mean size is within the margin. Agreement between methods doesn't show that they're right.", "quantities": [{"quantity": "the barrier from the lowest earlier minimum on the surface to the saddle, in eV", "methods_and_checks": ["Plane-wave PAW DFT on slabs in the DFT code, with no zero-point terms. A learned potential proposed the structures, r²SCAN+rVV10 converged them, and any other method is a single point on those. This sort of step missed our check against measurements. Against 6 measured barriers to the desorption of H₂ from Si, Ge and diamond, and of HCl and HBr from Ge, with zero-point terms added and the lowest of our mechanisms for each, r²SCAN+rVV10 was off by 0.33 eV on average (15% of their mean size), and too high in 4. On the same structures the error was 0.34 eV (15%) in HSE06-D3(BJ), 0.43 eV (19%) in rev-vdW-DF2, 0.49 eV (21%) in RPBE. Of 8 differences over 0.3 eV between those cases, r²SCAN+rVV10 had the right sign in 8, and was off by 0.63 eV (39%) on average. Most of the references rest on desorption peaks with an assumed prefactor, and are uncertain by about 15%. The largest misses, on diamond, are each for one mechanism. RPBE has no dispersion term, so can put a state that dispersion binds, as it does a large adsorbed molecule, far too high. The methods' agreement is therefore also counted without it."], "members": [{"member": "Cl* + H* → HCl(g), at neighbouring atoms of two dimers in one row (Ge–Cl and Ge–H)", "r²SCAN+rVV10": 1.66, "HSE06-D3(BJ)": 1.72, "rev-vdW-DF2": 1.39, "RPBE": 1.44}, {"member": "H* + H* → H₂(g), at neighbouring atoms of two dimers in one row (Ge–H and Ge–H)", "r²SCAN+rVV10": 1.59, "HSE06-D3(BJ)": 1.69, "rev-vdW-DF2": 1.3, "RPBE": 1.36}], "agreement": {"margin": 0.03, "all methods but RPBE": {"on_each_member's_sign": {"agree": 2, "disagree": 0}, "on_each_pair's_order": {"agree": 0, "disagree": 0, "too_close_to_tell": 1}}, "all methods": {"on_each_member's_sign": {"agree": 2, "disagree": 0}, "on_each_pair's_order": {"agree": 0, "disagree": 0, "too_close_to_tell": 1}}, "HSE06-D3(BJ) against r²SCAN+rVV10": {"on_each_member's_sign": {"agree": 2, "disagree": 0}, "on_each_pair's_order": {"agree": 0, "disagree": 0, "too_close_to_tell": 1}, "mean_difference": 0.08, "mean_absolute_difference_as_percent_of_the_mean_size": 4.9, "mean_absolute_difference_in_changes_between_members_as_percent_of_their_mean_size": 57.1}, "rev-vdW-DF2 against r²SCAN+rVV10": {"on_each_member's_sign": {"agree": 2, "disagree": 0}, "on_each_pair's_order": {"agree": 1, "disagree": 0}, "mean_difference": -0.28, "mean_absolute_difference_as_percent_of_the_mean_size": 17.2, "mean_absolute_difference_in_changes_between_members_as_percent_of_their_mean_size": 28.6}, "RPBE against r²SCAN+rVV10": {"on_each_member's_sign": {"agree": 2, "disagree": 0}, "on_each_pair's_order": {"agree": 1, "disagree": 0}, "mean_difference": -0.225, "mean_absolute_difference_as_percent_of_the_mean_size": 13.8, "mean_absolute_difference_in_changes_between_members_as_percent_of_their_mean_size": 14.3}}}, {"quantity": "the largest rise on the whole way from the reactants to the products, any desorption included, in eV", "methods_and_checks": ["Plane-wave PAW DFT on slabs in the DFT code, with no zero-point terms. A learned potential proposed the structures, r²SCAN+rVV10 converged them, and any other method is a single point on those. This sort of step missed our check against measurements. Against 6 measured barriers to the desorption of H₂ from Si, Ge and diamond, and of HCl and HBr from Ge, with zero-point terms added and the lowest of our mechanisms for each, r²SCAN+rVV10 was off by 0.33 eV on average (15% of their mean size), and too high in 4. On the same structures the error was 0.34 eV (15%) in HSE06-D3(BJ), 0.43 eV (19%) in rev-vdW-DF2, 0.49 eV (21%) in RPBE. Of 8 differences over 0.3 eV between those cases, r²SCAN+rVV10 had the right sign in 8, and was off by 0.63 eV (39%) on average. Most of the references rest on desorption peaks with an assumed prefactor, and are uncertain by about 15%. The largest misses, on diamond, are each for one mechanism. RPBE has no dispersion term, so can put a state that dispersion binds, as it does a large adsorbed molecule, far too high. The methods' agreement is therefore also counted without it."], "members": [{"member": "Cl* + H* → HCl(g), at neighbouring atoms of two dimers in one row (Ge–Cl and Ge–H)", "r²SCAN+rVV10": 1.8, "HSE06-D3(BJ)": 1.76, "rev-vdW-DF2": 1.42, "RPBE": 1.44}, {"member": "H* + H* → H₂(g), at neighbouring atoms of two dimers in one row (Ge–H and Ge–H)", "r²SCAN+rVV10": 1.59, "HSE06-D3(BJ)": 1.69, "rev-vdW-DF2": 1.3, "RPBE": 1.36}], "agreement": {"margin": 0.03, "all methods but RPBE": {"on_each_member's_sign": {"agree": 2, "disagree": 0}, "on_each_pair's_order": {"agree": 1, "disagree": 0}}, "all methods": {"on_each_member's_sign": {"agree": 2, "disagree": 0}, "on_each_pair's_order": {"agree": 1, "disagree": 0}}, "HSE06-D3(BJ) against r²SCAN+rVV10": {"on_each_member's_sign": {"agree": 2, "disagree": 0}, "on_each_pair's_order": {"agree": 1, "disagree": 0}, "mean_difference": 0.03, "mean_absolute_difference_as_percent_of_the_mean_size": 4.1, "mean_absolute_difference_in_changes_between_members_as_percent_of_their_mean_size": 66.7}, "rev-vdW-DF2 against r²SCAN+rVV10": {"on_each_member's_sign": {"agree": 2, "disagree": 0}, "on_each_pair's_order": {"agree": 1, "disagree": 0}, "mean_difference": -0.335, "mean_absolute_difference_as_percent_of_the_mean_size": 19.8, "mean_absolute_difference_in_changes_between_members_as_percent_of_their_mean_size": 42.9}, "RPBE against r²SCAN+rVV10": {"on_each_member's_sign": {"agree": 2, "disagree": 0}, "on_each_pair's_order": {"agree": 1, "disagree": 0}, "mean_difference": -0.295, "mean_absolute_difference_as_percent_of_the_mean_size": 17.4, "mean_absolute_difference_in_changes_between_members_as_percent_of_their_mean_size": 61.9}}}, {"quantity": "the reaction energy, in eV", "methods_and_checks": ["Plane-wave PAW DFT on slabs in the DFT code, with no zero-point terms. A learned potential proposed the structures, r²SCAN+rVV10 converged them, and any other method is a single point on those. This sort of step missed our check against measurements. Against 6 measured barriers to the desorption of H₂ from Si, Ge and diamond, and of HCl and HBr from Ge, with zero-point terms added and the lowest of our mechanisms for each, r²SCAN+rVV10 was off by 0.33 eV on average (15% of their mean size), and too high in 4. On the same structures the error was 0.34 eV (15%) in HSE06-D3(BJ), 0.43 eV (19%) in rev-vdW-DF2, 0.49 eV (21%) in RPBE. Of 8 differences over 0.3 eV between those cases, r²SCAN+rVV10 had the right sign in 8, and was off by 0.63 eV (39%) on average. Most of the references rest on desorption peaks with an assumed prefactor, and are uncertain by about 15%. The largest misses, on diamond, are each for one mechanism. RPBE has no dispersion term, so can put a state that dispersion binds, as it does a large adsorbed molecule, far too high. The methods' agreement is therefore also counted without it."], "members": [{"member": "Cl* + H* → HCl(g), at neighbouring atoms of two dimers in one row (Ge–Cl and Ge–H)", "r²SCAN+rVV10": 1.8, "HSE06-D3(BJ)": 1.76, "rev-vdW-DF2": 1.42, "RPBE": 1.15}, {"member": "H* + H* → H₂(g), at neighbouring atoms of two dimers in one row (Ge–H and Ge–H)", "r²SCAN+rVV10": 1.09, "HSE06-D3(BJ)": 1.08, "rev-vdW-DF2": 0.66, "RPBE": 0.56}], "agreement": {"margin": 0.03, "all methods but RPBE": {"on_each_member's_sign": {"agree": 2, "disagree": 0}, "on_each_pair's_order": {"agree": 1, "disagree": 0}}, "all methods": {"on_each_member's_sign": {"agree": 2, "disagree": 0}, "on_each_pair's_order": {"agree": 1, "disagree": 0}}, "HSE06-D3(BJ) against r²SCAN+rVV10": {"on_each_member's_sign": {"agree": 2, "disagree": 0}, "on_each_pair's_order": {"agree": 1, "disagree": 0}, "mean_difference": -0.025, "mean_absolute_difference_as_percent_of_the_mean_size": 1.7, "mean_absolute_difference_in_changes_between_members_as_percent_of_their_mean_size": 4.2}, "rev-vdW-DF2 against r²SCAN+rVV10": {"on_each_member's_sign": {"agree": 2, "disagree": 0}, "on_each_pair's_order": {"agree": 1, "disagree": 0}, "mean_difference": -0.405, "mean_absolute_difference_as_percent_of_the_mean_size": 28.0, "mean_absolute_difference_in_changes_between_members_as_percent_of_their_mean_size": 7.0}, "RPBE against r²SCAN+rVV10": {"on_each_member's_sign": {"agree": 2, "disagree": 0}, "on_each_pair's_order": {"agree": 1, "disagree": 0}, "mean_difference": -0.59, "mean_absolute_difference_as_percent_of_the_mean_size": 40.8, "mean_absolute_difference_in_changes_between_members_as_percent_of_their_mean_size": 16.9}}}]}